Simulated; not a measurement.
{"formula": "Sn3(AsO4)F3", "space_group": "R3", "property": "electric field gradients and quadrupole couplings", "method": {"name": "r²SCAN", "program": "dft", "known_error": "In our tests on 74 crystals, 83 quadrupole couplings of various elements lay typically 10% from the measured ones, and within 25% four times in five, though small ones can be far off."}, "notes": ["The gradients are for atoms at rest. Vzz is the tensor's principal value of largest size. A coupling is the size of eQVzz/h, for the isotope's tabulated quadrupole moment Q (Stone, IAEA, INDC(NDS)-0833, 2021). A site's number counts its element's sites in the structure's order.", "Spin–orbit coupling is left out, which can move the gradients at and beside Sn. In our tests it moved some heavy elements' by next to nothing, and Bi's in Bi₂Se₃ by over half.", "The remaining notes are on the crystal's structure and ground state.", "The gap in r²SCAN is typically 20 to 30% too narrow, by our tests."], "values": {"sites": {"Sn": {"Vzz_1e21_V_per_m2": -25.1, "asymmetry": 0.36}, "As": {"Vzz_1e21_V_per_m2": 0.63, "asymmetry": 0.0, "Vzz_axis": "along c (towards a neighbouring O)", "isotope": "75As", "quadrupole_coupling_size_MHz": 4.75, "highest_NQR_line_MHz": 2.38}, "O1": {"Vzz_1e21_V_per_m2": 11.4, "asymmetry": 0.0, "isotope": "17O", "quadrupole_coupling_size_MHz": 7.05, "highest_NQR_line_MHz": 2.11}, "O2": {"Vzz_1e21_V_per_m2": 12.7, "asymmetry": 0.37, "isotope": "17O", "quadrupole_coupling_size_MHz": 7.89, "highest_NQR_line_MHz": 2.31}, "F": {"Vzz_1e21_V_per_m2": 11.0, "asymmetry": 0.19}}}, "structure": {"cell": {"a": 12.159, "c": 4.744}, "sites": [["Sn", "9b", 0.0938, 0.5454, 0], ["As", "3a", 0, 0, 0.8371], ["O", "3a", 0, 0, 0.4778], ["O", "9b", 0.0544, 0.1515, 0.9385], ["F", "9b", 0.1295, 0.3977, 0.0729]], "relaxed_in": "r²SCAN", "starting_structure": "a calculated one from the Alexandria database"}, "ground_state": {"method": "r²SCAN", "program": "dft", "energy_above_hull_meV_per_atom": 163, "magnetic_order": "none"}, "notes_on_the_results": {"notes": ["By Löwdin's projections, As's p orbital along the axis of Vzz holds 0.66 electrons, and the two across it 0.67 each on average. These counts move charge from anions to cations, so they compare only between sites with like neighbours, and to about 0.03 electron. In our tests an imbalance of under 0.2 electron followed the gradient poorly."]}, "run_times": {"this_property": ["r²SCAN single point with electric field gradients (11 atoms, 200 k-points): 18 s on 4 vCPUs (AMD EPYC).", "r²SCAN single point (11 atoms, 200 k-points): 23 s on 4 vCPUs (AMD EPYC).", "Together these used 2.7 vCPU-minutes."]}}